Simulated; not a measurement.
{"formula": "Cu4Si", "space_group": "Imma", "property": "relaxed structure and formation energy", "method": {"name": "r²SCAN", "program": "dft", "known_error": "On alloys and other crystals with few anions or none in our tests, it missed measured formation enthalpies by 0.05 eV per atom and volumes by 1.5% on average. Its competing phases and elements may have used any of our builds. Put on one zero, their energies agreed within 0.13 meV per atom in nine of ten, but about one magnetic run in fifty ended in another state."}, "notes": ["A learned potential took the relaxation's first steps, and DFT finished it. No distortion of lower symmetry was looked for, except any that an order of spins or orbitals brings, so the crystal may be unstable against one.", "The hull is built from a list of measured and predicted phases of these elements, in the same method. Most of those were relaxed by a learned potential and then loosely by DFT, which in a few left the potential's cell as it was.", "In our tests the cohesive energies of 22 transition metals missed by 0.4 eV per atom on average, and a compound carries its elements' errors in proportion.", "The states at the Fermi level are averaged over about 0.1 eV.", "A label such as Cu1 counts that element's sites, in the structure's order.", "The formation energy is relative to fcc Cu and diamond Si."], "values": {"formation_energy_eV_per_atom": 0.007, "energy_above_hull_meV_per_atom": 88, "cohesive_energy_eV_per_atom": 4.04, "band_gap_eV": 0.0, "states_at_fermi_level_per_eV_per_atom": 0.27, "unenhanced_sommerfeld_coefficient_mJ_per_K2_per_mol_of_atoms": 0.64, "density_g_per_cm3": 8.01, "volume_Å3_per_atom": 11.71, "magnetic_order": "none", "dimensions_of_bonding": 3, "is_polar": false, "nearest_neighbours_Å": {"Cu–Cu": 2.36, "Cu–Si": 2.47}, "neighbours": {"Cu1": "8 Cu (2 at 2.40, 2 at 2.46 and 4 at 2.61 Å) and 4 Si at 2.65 Å [cuboctahedron]", "Cu2": "3 Si (2 at 2.47 and 1 at 2.61 Å) and 10 Cu (4 at 2.56, 4 at 2.61 and 2 at 2.78 Å)", "Cu3": "8 Cu at 2.36 to 2.78 Å and 3 Si (2 at 2.52 and 1 at 2.71 Å)", "Si": "13 Cu at 2.47 to 2.71 Å"}, "shortest_distances_of_other_pairs_Å": {"Si–Si": 3.65}, "lowest_mixture_of_other_formulas": [{"formula": "Cu15Si4", "space_group": "I-43d", "share_of_atoms": 0.95, "formation_energy_eV_per_atom": -0.078, "structure_is_from": "the Materials Project"}, {"formula": "Cu", "share_of_atoms": 0.05}], "energy_above_that_mixture_meV_per_atom": 81}, "measured": ["Measured on Cu4Si (phase not stated): density 7.53 g/cm³."], "structure": {"cell": {"a": 3.858, "b": 4.93, "c": 12.309}, "sites": [["Cu", "4a", 0, 0, 0], ["Cu", "4e", 0, 0.25, 0.3974], ["Cu", "8h", 0, 0, 0.8051], ["Si", "4e", 0, 0.25, 0.6092]], "relaxed_in": "r²SCAN", "before_relaxation": {"source": "a calculated one from the Alexandria database", "space_group": "Imma", "cell": {"a": 3.894, "b": 4.987, "c": 12.546}, "sites": [["Cu", "4a", 0, 0, 0], ["Cu", "4e", 0, 0.25, 0.3975], ["Cu", "8h", 0, 0.0003, 0.806], ["Si", "4e", 0, 0.25, 0.6099]]}}, "notes_on_the_results": {"notes": ["The crystal lies 88 meV per atom above another structure of this formula, one from our own calculations in space group P2_13. That structure has a formation energy of −0.081 eV per atom and 11.7 Å³ per atom, and is listed with 20 atoms in its primitive cell. On its own mesh of k-points, that structure's gap is zero in r²SCAN.", "No lower state came from starting with parallel spins."]}, "run_times": {"relaxation_and_ground_state": ["The learned potential PET-MAD, first guess at the structure, which DFT may not use (10 atoms): 12 s on 4 vCPUs (AMD EPYC).", "r²SCAN single point, 5 runs (10 atoms): from 17 s (320 k-points, light settings) to 31 s (320 k-points, spin-polarised, light settings) on 4 vCPUs (Intel Xeon), summing to 2.0 min.", "r²SCAN relaxation, 2 runs (10 atoms): 6 s (320 k-points, 7 steps) and 10 s (800 k-points, 5 steps) on 16 vCPUs (AMD EPYC).", "r²SCAN single point with band energies (10 atoms, 384 k-points, bands at 306 k-points): 8 s on 16 vCPUs (AMD EPYC).", "Together these used 15 vCPU-minutes."]}}